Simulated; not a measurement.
{"formula": "Au6In5", "space_group": "Cmmm", "property": "Bader charges", "method": {"name": "r²SCAN, with Bader's analysis of the density", "program": "our DFT code", "known_error": "In our tests on over 100 crystals, our DFT code's and VASP's mean charges of an element differed by 0.01 e in the median, and by about 0.3 e at most, in perchlorates, where our DFT code's match a calculation with all the electrons."}, "notes": ["Sites are numbered by element in the order of the structure's list, and are given only where an element's atoms differ by 0.05 e or more.", "A Bader charge is not an oxidation state: in a salt it's usually smaller, and in an alloy it also counts how the atoms share the space.", "Our own script averages the atoms' charges, and gives any maximum of the density on a bond between two like atoms of a non-metal or metalloid to those atoms.", "Electrons between the atoms, as in an electride, count as an atom's unless the density has a maximum there.", "The values leave out spin–orbit coupling."], "structure": {"cell": {"a": 4.246, "b": 29.947, "c": 3.678}, "sites": [["Au", "4i", 0, 0.0445, 0], ["Au", "4i", 0, 0.3938, 0], ["Au", "4j", 0, 0.2165, 0.5], ["In", "2c", 0.5, 0, 0.5], ["In", "4i", 0, 0.3012, 0], ["In", "4j", 0, 0.1222, 0.5]], "relaxed_in": "r²SCAN", "starting_structure": "a calculated one from the Alexandria database"}, "values": {"mean_charges_e": {"Au": -0.65, "In": 0.78}, "charges_of_unlike_sites_e": {"Au1": -0.5, "Au2": -0.68, "Au3": -0.77, "In1": 0.71, "In2": 0.78, "In3": 0.81}, "mean_basin_volumes_Å3": {"Au": 23.4, "In": 18.7}}, "ground_state": {"method": "r²SCAN", "program": "our DFT code", "energy_above_hull_meV_per_atom": 45, "magnetic_order": "none"}, "run_times": {"this_property": ["Our DFT code, r²SCAN single point with Bader charges (11 atoms, 384 k-points): 45 s on 4 vCPUs (AMD EPYC)."]}}